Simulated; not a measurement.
{"formula": "CaZn12", "space_group": "I4/mmm", "property": "electric field gradients and quadrupole couplings", "method": {"name": "r²SCAN", "program": "dft", "known_error": "In our tests on 74 crystals, 83 quadrupole couplings of various elements lay typically 10% from the measured ones, and within 25% four times in five, though small ones can be far off."}, "notes": ["The gradients are for atoms at rest. Vzz is the tensor's principal value of largest size. A coupling is the size of eQVzz/h, for the isotope's tabulated quadrupole moment Q (Stone, IAEA, INDC(NDS)-0833, 2021). A site's number counts its element's sites in the structure's order."], "caution": "Some of these results are doubtful; see the notes after them.", "values": {"sites": {"Ca": {"Vzz_1e21_V_per_m2": 0.33, "asymmetry": 0.0, "isotope": "43Ca", "quadrupole_coupling_size_MHz": 0.328, "highest_NQR_line_MHz": 0.07}, "Zn1": {"Vzz_1e21_V_per_m2": -0.85, "asymmetry": 0.71, "Vzz_axis": "at 75° to its shortest bond (to Zn)", "isotope": "67Zn", "quadrupole_coupling_size_MHz": 2.5, "highest_NQR_line_MHz": 0.693}, "Zn2": {"Vzz_1e21_V_per_m2": -2.96, "asymmetry": 0.77, "Vzz_axis": "at right angles to c (towards a neighbouring Zn)", "isotope": "67Zn", "quadrupole_coupling_size_MHz": 8.72, "highest_NQR_line_MHz": 2.4}, "Zn3": {"Vzz_1e21_V_per_m2": 1.86, "asymmetry": 0.25, "Vzz_axis": "at right angles to c", "isotope": "67Zn", "quadrupole_coupling_size_MHz": 5.49, "highest_NQR_line_MHz": 1.63}}}, "structure": {"cell": {"a": 8.84, "c": 5.106}, "sites": [["Ca", "2a", 0, 0, 0], ["Zn", "8f", 0.25, 0.25, 0.25], ["Zn", "8i", 0.355, 0, 0], ["Zn", "8j", 0.2786, 0.5, 0]], "relaxed_in": "r²SCAN", "starting_structure": "a calculated one, made by putting other elements into a structure from the Materials Project or the Crystallography Open Database and relaxing it with the learned potential PET-OMat"}, "ground_state": {"method": "r²SCAN", "program": "dft", "energy_above_hull_meV_per_atom": 46, "magnetic_order": "none"}, "notes_on_the_results": {"notes": ["At Zn1, a coarser mesh of k-points changes the gradient by 15%.", "At Zn3, a coarser mesh of k-points changes the gradient by 8%.", "At Ca, a coarser mesh of k-points may change the gradient by up to a quarter, or by 0.04 × 10²¹ V/m² where it is small."]}, "run_times": {"this_property": ["r²SCAN single point with electric field gradients (13 atoms, 1,215 k-points): 14 s on 16 vCPUs (AMD EPYC).", "r²SCAN single point with electric field gradients (13 atoms, 500 k-points): 26 s on 4 vCPUs (AMD EPYC).", "Together these used 5.5 vCPU-minutes."]}}